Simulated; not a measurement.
{"formula": "PbIBr", "space_group": "Pnma", "property": "point defect", "of": {"defect": "Tl on Pb's site"}, "method": {"name": "HSE06 supercell at one k-point, with the atoms held where r²SCAN+rVV10 left them after a search in PBEsol, and corrected for its size", "program": "VASP 6.6.1, with our DFT code for the band gap and the permittivities, and pydefect 0.10.1 for the correction", "known_error": "Only two deep acceptors' levels were checked, which were 0.06 and 0.13 eV deeper than measured; it binds localised holes less deeply than our study in r²SCAN, by up to 2 eV in the widest gaps."}, "notes": ["Charges from +1 to −1 were calculated, in a supercell of 48 atoms whose images lie 12.4 Å apart. There, at one mean-value k-point, away from Γ, VASP relaxed nine defect structures with PBEsol, and then, with r²SCAN+rVV10, the best at each charge that the defect held. A relaxation stops, often at its first step in the second functional, once it is predicted to gain under 4 meV more in the first or 8 meV in the second, and that gain is counted. One that runs out of steps may have up to 50 meV left. The size correction (after Kumagai and Oba) uses a static permittivity of 22 to 60 by axis.", "Spin–orbit coupling is left out, and could move a level in the 6p shell of Tl by half an eV or more, though hardly one in its 6s shell.", "Only the nearest neighbours are listed, so longer bonds may be left out.", "In such a compound of Pb, HSE06's gap may be too wide as well as too narrow, and the levels' depths err with it.", "The remaining notes are on the crystal's structure and ground state.", "Without spin–orbit coupling, the gap in r²SCAN+rVV10 of a halide of Tl or Pb is typically about 10% too narrow.", "With spin–orbit coupling a gap in r²SCAN+rVV10 is usually too narrow, so it needn't be nearer the real one than the gap without."], "values": {"host_band_gap_eV": 3.26, "stable_charges": [1, -1], "transition_levels": [{"charges": "+1/-1", "above_valence_band_eV": 0.55, "below_conduction_band_eV": 2.71}]}, "structure": {"cell": {"a": 8.664, "b": 4.443, "c": 10.485}, "sites": [["Pb", "4c", 0.1639, 0.25, 0.1546], ["I", "4c", 0.0004, 0.25, 0.6708], ["Br", "4c", 0.3428, 0.25, 0.4464]], "relaxed_in": "r²SCAN+rVV10", "starting_structure": "a calculated one from the Materials Project"}, "ground_state": {"method": "r²SCAN+rVV10", "program": "our DFT code", "energy_above_hull_meV_per_atom": 0, "magnetic_order": "none"}, "notes_on_the_results": {"notes": ["VASP then ran HSE06 on four of the defect's structures and on the perfect cell, with the atoms held. Those are the states that were stable in r²SCAN or might become so, and the hybrid hasn't tested any other charge. The valence-band top is the perfect cell's highest level, moved by r²SCAN's step from its k-point to the true top, and the gap of 3.3 eV is HSE06's by our DFT code. These values leave out spin–orbit coupling, which narrows the ground state's gap by 0.75 eV.", "As the Fermi level rises through the gap, the defect's charge goes from +1 to −1. (+1/−1) lies 0.55 eV above the valence-band top and 2.71 eV below the conduction-band bottom. It takes more than one electron at once (negative U), and there the charge 0 lies 0.21 eV higher.", "Counting from the valence-band top, the study from r²SCAN+rVV10's energies, in the same gap, has (+1/0) at 0.45 eV; (0/−1) at 0.54 eV. That study's energy at a charge of 0 isn't plain r²SCAN's, whose self-interaction tends to spread a carrier. The trapped hole's energy is taken from its orbital, as calculated in the same structure without that carrier.", "At a charge of −1, it has 4 Br at 3.23 to 3.37 Å and 4 I at 3.44 to 3.58 Å, where Pb had 4 Br at 2.98 to 3.43 Å and 4 I at 3.21 to 3.66 Å. At a charge of +1, it has 3 Br at 2.70 to 2.82 Å and 2 I at 2.94 Å, where Pb had 4 Br at 2.98 to 3.43 Å and 4 I at 3.21 to 3.66 Å (of which 2 I are now 4.19 to 4.22 Å away and 1 Br is now 4.00 Å away), and lies 0.7 Å off the site.", "With self-interaction taken out, the study in r²SCAN traps a hole 0.54 eV from the valence-band top, at a charge of 0. Methods can differ by half an eV or more on such a carrier, even on one structure."]}, "run_times": {"this_property": ["Our DFT code, r²SCAN single point, 2 runs (12 atoms): 7 s (45 k-points) and 16 s (108 k-points) on 4 vCPUs (AMD EPYC).", "Our DFT code, r²SCAN single point with band energies, 3 runs (12 atoms): from 15 s (45 k-points, bands at 64 k-points) to 43 s (72 k-points, bands at 4 k-points) on 4 vCPUs, summing to 81 s.", "Our DFT code, r²SCAN single point with band energies (12 atoms, 45 k-points, bands at 27 k-points): 3 s on one H100 GPU.", "Our DFT code, HSE06 single point with band energies (12 atoms, 45 k-points, bands at 7 k-points): 3.0 min on 16 vCPUs (Intel Xeon).", "Our DFT code, r²SCAN DFPT Γ-point phonons, permittivity and Born charges with their ground state (12 atoms, 45 k-points, 84-point k-mesh for the density and further k-points of its own for the field's response): 6 s on one H100 GPU.", "Our DFT code, r²SCAN DFPT Γ-point phonons with their ground state (12 atoms, 96 k-points): 46 s on 16 vCPUs (AMD EPYC).", "pydefect, finite-size charge corrections, 21 runs: 2 to 3 s each on 4 vCPUs, summing to 48 s.", "Its runs, timed or not, include those on the perfect crystal, and the semilocal search for the defect's structures."]}}